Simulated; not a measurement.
{"formula": "ZrTa3B4", "space_group": "Pmm2", "property": "optical response and colour of a metal", "method": {"name": "r²SCAN", "program": "dft", "known_error": "In our tests on 21 metals, its reflectance near 633 nm missed the measured one by 4 percentage points in the median, but by 19 to 28 in copper, TiN and AuAl₂, and in an earlier test by 38 in VN."}, "notes": ["The spectrum is that of independent particles, without local fields or spin–orbit coupling. The free electrons' damping isn't calculated, but taken as 0.1 eV. The transitions between bands are smeared by 0.1 eV, and their lifetimes, which would smooth peaks and dips, are left out.", "A reflectance is a flat surface's at normal incidence, and the colour is that of its mirror reflection in daylight. They and ε are means over polarisations. The film is free-standing and has that mean ε, and the sunlight is AM1.5G. The sphere is far smaller than the wavelength, and a value for a range is a mean over photon energy.", "The lowest plasmon is taken as the first energy at which ε₁ rises through zero with an ε₂ under 2, or under 5 if that zero is sharp. The strongest peak of energy loss can lie far higher. Over 8 eV ε₁ often grazes zero, so the plasmon can be many eV wide, and another zero could have counted. Its energy hasn't been tested against measurement."], "values": {"unscreened_plasma_energy_of_free_electrons_eV": 3.95, "least_unscreened_plasma_energy_over_polarisations_eV": 2.94, "polarisation_of_plasmon_and_onset": "along a", "lowest_plasmon_eV": 22.06, "interband_onset_eV": null, "reflectance_percent": {"450 nm": 44, "550 nm": 47, "633 nm": 53, "650 nm": 54}, "permittivity_at_633_nm": {"ε1": 1.3, "ε2": 20}, "interband_ε2": {"0.5 eV": 33, "0.75 eV": 28, "1 eV": 29, "1.25 eV": 30, "1.5 eV": 28, "2 eV": 19, "3 eV": 15, "5 eV": 13}, "colour_CIELAB": {"L*": 75, "a*": 3, "b*": 5, "C*": 5}, "sunlight_absorbed_by_an_opaque_piece_percent": 46, "daylight_through_a_10_nm_film_percent": 26, "width_of_hyperbolic_range_eV": 0.0, "absorption_of_a_small_sphere_in_water_um2_per_um3": {"400 to 700 nm": 14, "700 to 1350 nm": 4.6}, "mean_interband_ε2_from_800_to_2500_nm": 29}, "structure": {"cell": {"a": 3.17, "b": 3.323, "c": 8.927}, "sites": [["Zr", "1a", 0, 0, 0], ["Ta", "1b", 0, 0.5, 0.4991], ["Ta", "1c", 0.5, 0, 0.7034], ["Ta", "1d", 0.5, 0.5, 0.2174], ["B", "1a", 0, 0, 0.2996], ["B", "1b", 0, 0.5, 0.787], ["B", "1c", 0.5, 0, 0.4157], ["B", "1d", 0.5, 0.5, 0.8957]], "relaxed_in": "r²SCAN", "starting_structure": "a calculated one, made by putting other elements into a structure from the Materials Project or the Crystallography Open Database and relaxing it with the learned potential PET-OMat"}, "ground_state": {"method": "r²SCAN", "program": "dft", "energy_above_hull_meV_per_atom": 25, "magnetic_order": "none"}, "notes_on_the_results": {"notes": ["The free electrons' plasma energy is 3.95 eV (5.0 along a, 3.7 along b and 2.9 along c). The plasmon is given for light polarised along a, where the crystal conducts best. That polarisation's ε₁ first rises through zero at 2.17 eV, but with an ε₂ of 12 that is too damped to count as a plasmon. The lowest zero that is sharp, or has little loss, is the plasmon at 22.06 eV.", "For light polarised along a, the ε₂ of the transitions between bands is already over 1 at 0.3 eV, the lowest energy that is looked at, so no onset is given. A clear window, in which it stays under 1 just above the plasmon, is looked for only where the plasmon lies under 5 eV.", "At 633 nm, by axis, ε is −3.3 + 15i along a, 3.4 + 21i along b and 3.8 + 23i along c.", "The absorption of a small sphere of it in water has no strong, clear peak between 0.5 and 5 eV, but rises to 36 μm² per μm³ by 5 eV. The sphere's plasmon needs ε₁ near −3.5 and a small ε₂.", "From 5.35 eV to 8 eV, the highest that is looked at, ε₁ is negative for one polarisation and positive for another, and that is the widest of several such stretches. But to count as hyperbolic it has to be larger in size than ε₂ in both, and no such range is 0.05 eV wide. Within that stretch it comes nearest at 7.72 eV, where ε is −1.2 + 6.8i along a, −0.66 + 6.8i along b and 0.79 + 8.4i along c."]}, "run_times": {"this_property": ["r²SCAN single point with independent-particle optics (8 atoms, 616 k-points, 308-point k-mesh for the optics, 84 bands, k·p interpolation between the k-points): 68 s on 4 vCPUs (AMD EPYC)."]}}